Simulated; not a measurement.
{"defect": "B in place of Si", "passivant": "H", "place": "7.3 Å into the Si₀.₇₅Ge₀.₂₅ from interface 1, the upper (001) face of Si₀.₇₅Ge₀.₂₅ under SiO₂", "stack": "HfO₂/SiO₂ on Si₀.₇₅Ge₀.₂₅(001)", "series": ["H beside B on the Si site of Si₀.₇₅Ge₀.₂₅ in a stack of HfO₂/SiO₂ on Si₀.₇₅Ge₀.₂₅(001), by its depth at interface 1, the upper (001) face of Si₀.₇₅Ge₀.₂₅ under SiO₂"], "model": "The clean cell has 289 atoms and is 10.9 × 10.9 Å in the plane. It repeats 16 Å of Si₀.₇₅Ge₀.₂₅, 6 Å of amorphous SiO₂, 10 Å of amorphous HfO₂ and 6 Å of amorphous SiO₂, with no vacuum. The cell is a periodic stack of 16 Å of Si₀.₇₅Ge₀.₂₅(001), at Si's r²SCAN lattice in the plane, and 10 Å of amorphous HfO₂, of about 9.5 g/cm³, with 6 Å of amorphous SiO₂ between them on each side. The alloy is ordered, and its outermost plane on each face is all Si. The channel's two faces have 24 Si–O and 4 Si–H bonds, and 2 Si–Si between their own atoms. The film has just enough oxygen to close every shell. The learned potentials NEP89 and PET-MAD melted the film and cooled it over about 160 ps, with restraints that kept the faces' chosen bonds, the layers and a small dipole, and kept it from crystallising. It was chosen from several such quenches for a clean gap and a weak field in the channel, in r²SCAN, as HfO₂/SiO₂ on Si(001), whose elements were then changed. r²SCAN made and undid 12 defects in it, to let it settle, and relaxed its atoms and its period. A real interface has many local structures, and this is only one model.", "method": "Plane-wave PAW DFT in our DFT code, with waves that fade out about a cutoff of 510 eV and end at 561, the one k-point (¼, ¼, ¼) and 0.01 eV of Gaussian smearing. The meta-GGA r²SCAN and the screened hybrid HSE06 each relaxed all the atoms, at a fixed lattice. The learned potential PET-MAD, which knows no charge, relaxed 46 starts of the bare defect and 74 with the passivant, and proposed their forms. Rough neutral single points, and then the relaxed states' orbitals, suggested which charges could be stable with the Fermi level between about -0.2 and 1.2 eV on HSE06's scale below. No charge past ±4 was tried, nor past ±2 in a cell that differs from the clean one only by an O atom or an added H. r²SCAN relaxed the likeliest forms, and any that were built by rule, with the charge +1, 0 or −1 when bare and 0, −1 or −2 with the passivant. In each charge that the bare defect or the passivated one held, it also relaxed any new form among the lowest two that another learned potential found from those forms and 32 or more distortions. For the bare and the passivated defect that search had two rounds, whose starts and forms are counted together, repeats included. The second had more and other distortions, and handed up to twice as many forms to r²SCAN. HSE06 relaxed the lowest of them, and further starts. Each charge's lowest state was then solved again with a free spin and a search for lower electronic states. A charge counts only if it stays at the defect, and its periodic images are removed by this study's own solution of Komsa and Pasquarello's model for layered dielectrics. The single points are only of the charges that HSE06 holds. So small a cell can't show a shallow level. A layer's band edges are calculated apart, in the same functional on a k-mesh, and lined up by the potential at its inner atoms. They are the bulk material's, and lack a thin layer's confinement, though a monolayer's are those of the lone sheet. A crystal's have r²SCAN's shift from spin–orbit coupling, which nothing else has, and a glass's lie in the tails of its bands. No energy has vibrations or temperature.", "known_errors": "Against 10 measured activation energies of H₂'s reaction with dangling bonds and of the H's loss, with zero-point terms, HSE06 was 0.35 eV off on average (16% of their size). That missed our marks, but beat predicting no change between like cases. The others' mean misses were: HISS 0.36 eV (17%), r²SCAN 0.39 eV (18%). At the Si and Ge of a channel, its barriers counted from H₂ in the gas were on average 0.33 eV too low (21%), and its energies to free an H atom 0.48 eV too high (18%). Some of the measured barriers count from H₂ dissolved in the oxide, which could move that first error by 0.1 eV (6%) either way. Those are all in Si, SiGe, SiC or SiO₂, and no other material's, passivant's or step's energy was checked. r²SCAN's anharmonic X–H stretches were on average 2.6% from 12 measured ones, some of them on free surfaces. That failed our check, as it did no better between like cases than predicting no change. Against 10 measured levels of dangling bonds at Si and SiC under SiO₂, HSE06 was 0.58 eV off on average (28% of the gap). That failed our check, as it did no better between like cases than predicting no change. On Si its +1/0 levels were on average 0.31 eV too low (28%), and its 0/−1 levels 0.13 eV too high (12%). On SiC those of a C adatom over a second-layer C, which may not be the measured centre, were 2.01 eV too high (62%). Against 46 measured levels of main-group defects in bulk crystals, placed in the middle of such stacks' channels, HSE06 gave a value for 43, and was 0.13 eV off on average (7% of the gap). That missed our marks, but beat predicting no change between like cases. Against 24 measured levels of transition metals placed likewise, HSE06 was 0.18 eV off on average (13% of the gap). That passed our check. Against 9 measured levels in insulators, which are less surely assigned, HSE06 gave a value for 7, and was 0.54 eV off on average (8% of the insulator's calculated gap), mostly too low. That missed our marks, but beat predicting no change between like cases. Against 36 measured valence offsets at insulators, HSE06 was 0.73 eV off on average (36% of their size), mostly too low. That missed our marks, but beat predicting no change between like cases. HSE06's isotropic hyperfine couplings were a median of 22% from 9 measured ones. That missed our marks, but beat predicting no change between like cases. This stack's HSE06 barrier for holes from amorphous HfO₂ into amorphous SiO₂, as a mean over its interfaces, is 0.54 eV (53%) under the median of 2 laboratories' measurements. A 4×4 k-mesh moved r²SCAN's formation energies of seven defects by up to 0.03 eV (about 1%) in a stack on Si that is 12 Å wide, and a Si vacancy's by 0.18 eV (about 5%) in one of 11 Å. The search for forms had one round unless the method says two, and it can miss a lower one, above all in a glass. After one round, a harder search put some charge over 0.1 eV lower in r²SCAN in 18 of 70 random defects, by 0.55 eV on average (19% of those formation energies) and up to 1.3. After two, a third round did so in 8 of 50 others, by 0.47 eV on average (23% of those formation energies) and up to 1.0. A state with fewer than two unpaired electrons had our DFT code's light search for lower electronic states, and its standard one lowered none of 180 such states. In 139 defects, VASP's r²SCAN levels on the same structures differed by 0.02 eV on average (0.8% of the first layer's HSE06 gap). In 73 cases drawn at random, a wider search from another seed found a passivated form over 0.1 eV lower in r²SCAN for 21, by up to 3.44 eV (74% of its binding energy). In 69 cases, VASP's r²SCAN binding energy on the same structures differed by 0.03 eV on average (0.5%).", "notes": ["In HSE06's charge −2 the passivant isn't bonded to B290, as it is in the rest. A level between the two sorts moves the passivant, which may have a barrier.", "The lone interstitial: In HSE06's charge +1 it brings the new bonds Si39–H290 and Si47–H290. In HSE06's charge −1 it brings the new bond Si52–H290.", "Bare: None of the other charges that were tried gave HSE06 a deep level in that range. This cell can't show a shallow level.", "With the passivant: At a level outside the gap of Si₀.₇₅Ge₀.₂₅, one of the two charges would in time give its carrier to those bands. It stays at the defect here, since this thin cell's gap is wider or its own atoms hold it."], "conventions": "Edges, levels and orbitals count from each functional's own valence edge of Si₀.₇₅Ge₀.₂₅, where that layer comes nearest to the bare defect, though a lone interstitial inside that layer counts from the edge at its own place. A built-in field makes that edge vary with depth, which moves any energy that changes the charge. A binding energy is what it takes to remove the passivant, and a reaction energy is negative where passivation gives energy off. An energy at an edge or at mid-gap has the Fermi level there in Si₀.₇₅Ge₀.₂₅, and each defect in its lowest held charge. Atoms keep their numbers in the clean stack, added ones follow those, and z runs across the layers. Each near atom is at its periodic image nearest the defect, so a bond may cross the cell's edge. An IAO charge is an atom's charge in our DFT code's intrinsic atomic orbitals.", "band_edges_eV": {"HSE06": {"Si₀.₇₅Ge₀.₂₅": {"valence": 0.0, "conduction": 0.91}, "amorphous SiO₂": {"valence": -4.24, "conduction": 3.23}, "amorphous HfO₂": {"valence": -3.48, "conduction": 2.07}}, "HISS": {"Si₀.₇₅Ge₀.₂₅": {"valence": 0.0, "conduction": 1.17}, "amorphous SiO₂": {"valence": -4.76, "conduction": 3.78}, "amorphous HfO₂": {"valence": -3.94, "conduction": 2.42}}, "TASK": {"Si₀.₇₅Ge₀.₂₅": {"valence": 0.0, "conduction": 0.84}, "amorphous SiO₂": {"valence": -4.02, "conduction": 4.48}, "amorphous HfO₂": {"valence": -3.21, "conduction": 2.11}}, "r²SCAN": {"Si₀.₇₅Ge₀.₂₅": {"valence": 0.0, "conduction": 0.57}, "amorphous SiO₂": {"valence": -3.62, "conduction": 2.74}, "amorphous HfO₂": {"valence": -2.94, "conduction": 1.5}}, "G₀W₀ from HSE06, in the bulk crystal, on HSE06's scale, with no like correction to the defect's levels": {"known_error": "G₀W₀'s edges aren't shown to be better than the hybrids'. It has no vertex terms or vibrations, its gap of Si is 1.41 eV, or 26% over the 1.12 measured at room temperature, and a start from r²SCAN made seven crystals' gaps 6 to 15% narrower.", "Si₀.₇₅Ge₀.₂₅": {"valence": -0.55, "conduction": 0.63}}}, "binding_energy_eV": {"against a free H atom": {"with both in charge −1": {"HSE06": 0.88, "HISS": 0.88, "r²SCAN": 1.07}, "at the valence edge": {"HSE06": 2.05, "HISS": 2.33, "r²SCAN": 1.95}, "at mid-gap": {"HSE06": 1.6, "HISS": 1.75, "r²SCAN": 1.66}, "at the conduction edge": {"HSE06": 1.14, "HISS": 1.16, "r²SCAN": 1.38}}, "against interstitial H, as found at one place 6.6 Å into the Si₀.₇₅Ge₀.₂₅": {"at the valence edge, where HSE06 gives that the charge +1": {"HSE06": 0.86, "r²SCAN": 0.85}, "at mid-gap, where HSE06 gives that the charge +1": {"HSE06": 0.86, "r²SCAN": 0.85}, "at the conduction edge, where HSE06 gives that the charge −1": {"HSE06": 0.03, "r²SCAN": 0.3}}}, "reaction_energy_at_mid-gap_eV": {"exchanging atoms with H₂ molecules": {"HSE06": 0.67, "HISS": 0.52, "r²SCAN": 0.67}}, "effect on the gap of Si₀.₇₅Ge₀.₂₅": {"bare, it has the charge −1 across the gap, as a fixed charge or an ionised acceptor; with the passivant, it is neutral across the gap": ["HSE06", "HISS", "TASK", "r²SCAN"]}, "lowest_held_charges_as_the_Fermi_level_rises_through_that_gap": {"bare": {"HSE06": ["−1"], "HISS": ["−1"], "TASK": ["−1"], "r²SCAN": ["−1"]}, "passivated": {"HSE06": ["0"], "HISS": ["0"], "TASK": ["0"], "r²SCAN": ["0"]}}, "charge_transition_levels_eV": {"bare": "No deep level was found.", "passivated": {"0/−1, which are never the lowest together in HSE06": {"HSE06": 1.17, "HISS": 1.45, "TASK": 1.11, "r²SCAN": 0.88}, "0/−2": {"HSE06": 1.09, "HISS": 1.43, "TASK": 1.1, "r²SCAN": 0.87}, "−1/−2, which are never the lowest together in HSE06": {"HSE06": 1.0, "HISS": 1.41, "TASK": 1.08, "r²SCAN": 0.87}}}, "agreement_of_the_functionals": {"spread_of_the_binding_energy_at_mid-gap": "0.15 eV, or 9% of HSE06's binding energy", "all_give_the_reaction_with_the_elements_one_sign": true}, "bare_at_mid-gap_in_HSE06": [{"charge": "−1", "net_spin_moment_mu_B": 0, "atoms": [{"atom": "B290", "bonds_angstrom": {"Si63": 2.06, "Si47": 2.082, "Ge60": 2.119, "Ge44": 2.13}, "bond_angles_degrees": [108.0, 108.3, 108.8, 109.6, 110.4, 111.7], "iao_charge": -0.72}], "new_bonds_angstrom": {"Ge44–B290": 2.13, "Si47–B290": 2.08, "Ge60–B290": 2.12, "Si63–B290": 2.06}, "largest_move_of_a_host_atom_angstrom": {"within 5 Å": 0.28, "beyond": 0.08}, "included_correction_for_periodic_images_eV": -0.07}], "passivated_in_HSE06": [{"charge": "0", "net_spin_moment_mu_B": 0, "atoms": [{"atom": "B290", "bonds_angstrom": {"H291": 1.339, "Si63": 2.049, "Ge60": 2.098, "Ge44": 2.105}, "bond_angles_degrees": [98.9, 104.5, 105.8, 113.7, 114.4, 117.0], "iao_charge": -0.54}, {"atom": "H291", "bonds_angstrom": {"B290": 1.339, "Si47": 1.623}, "bond_angles_degrees": [172.9], "iao_charge": -0.02}], "new_bonds_angstrom": {"Ge44–B290": 2.1, "Si47–H291": 1.62, "Ge60–B290": 2.1, "Si63–B290": 2.05, "B290–H291": 1.34}, "largest_move_of_a_host_atom_angstrom": {"within 5 Å": 0.26, "beyond": 0.07}, "included_correction_for_periodic_images_eV": 0.0, "near_atoms_angstrom": {"H291": [0.38, 0.36, -0.42], "B290": [-0.38, -0.36, 0.42], "Si47": [1.3, 1.37, -1.29], "Ge44": [-1.52, -1.42, -1.0], "Si63": [0.96, -1.44, 1.53], "Ge60": [-1.47, 1.04, 1.54], "Si39": [2.58, -0.16, -2.53], "Si55": [2.53, 2.59, 0.28], "Si36": [-0.24, 2.61, -2.58], "Ge53": [2.43, -2.82, 0.23], "Si34": [-0.27, -2.83, -2.47], "Si71": [2.4, -0.18, 2.91], "Si35": [-2.89, -0.14, -2.5], "Si68": [-0.16, 2.52, 2.92], "Ge51": [-2.9, 2.54, 0.24], "Si49": [-2.97, -2.87, 0.23], "Si66": [-0.22, -2.86, 3.01], "Si67": [-2.95, -0.18, 2.98], "Si31": [1.13, -1.51, -3.79]}}, {"charge": "−1", "net_spin_moment_mu_B": 1, "atoms": [{"atom": "B290", "bonds_angstrom": {"H291": 1.266, "Si63": 2.018, "Ge60": 2.077, "Ge44": 2.094}, "bond_angles_degrees": [102.3, 103.4, 103.8, 113.6, 114.8, 116.6], "iao_charge": -0.68}, {"atom": "H291", "bonds_angstrom": {"B290": 1.266}, "iao_charge": 0.01}, {"atom": "Si47", "bonds_angstrom": {"Si39": 2.303, "Si36": 2.312, "Si55": 2.321}, "bond_angles_degrees": [114.6, 117.0, 117.2], "iao_charge": 0.01, "iao_charge_in_the_clean_stack": 0.0}], "new_bonds_angstrom": {"Ge44–B290": 2.09, "Ge60–B290": 2.08, "Si63–B290": 2.02, "B290–H291": 1.27}, "largest_move_of_a_host_atom_angstrom": {"within 5 Å": 0.38, "beyond": 0.08}, "hirshfeld_spins": {"Si47": 0.33, "B290": 0.1}, "hyperfine_couplings_MHz": [{"atom": "Si47", "isotope": "Si-29", "isotropic": -143.8, "principal_values": [-241.2, -95.5, -94.6]}, {"atom": "B290", "isotope": "B-11", "isotropic": 77.9, "principal_values": [68.5, 68.7, 96.6]}, {"atom": "Si29", "isotope": "Si-29", "isotropic": -51.8, "principal_values": [-55.7, -51.1, -48.5]}, {"atom": "H291", "isotope": "H-1", "isotropic": -0.5, "principal_values": [-17.2, -16.9, 32.7]}], "localised_orbitals": [{"eV": 0.96, "spin": "up", "filling": 1.0, "share_on_the_near_atoms": 0.63, "largest_shares": {"Si47": 0.27, "H291": 0.09, "B290": 0.08}}], "included_correction_for_periodic_images_eV": -0.07}, {"charge": "−2", "net_spin_moment_mu_B": 0, "atoms": [{"atom": "B290", "bonds_angstrom": {"Si63": 2.055, "Si47": 2.071, "Ge60": 2.097, "Ge44": 2.111}, "bond_angles_degrees": [98.9, 109.9, 110.1, 112.2, 112.4, 112.9], "iao_charge": -0.74}, {"atom": "H291", "bonds_angstrom": {"Si47": 1.672}, "iao_charge": -0.22}], "new_bonds_angstrom": {"Ge44–B290": 2.11, "Si47–B290": 2.07, "Si47–H291": 1.67, "Ge60–B290": 2.1, "Si63–B290": 2.05}, "largest_move_of_a_host_atom_angstrom": {"within 5 Å": 0.54, "beyond": 0.11}, "localised_orbitals": [{"eV": 0.39, "spin": "both", "filling": 1.0, "share_on_the_near_atoms": 0.49, "largest_shares": {"Si36": 0.16, "H291": 0.08, "Si47": 0.05, "Si39": 0.04}}], "included_correction_for_periodic_images_eV": -0.28}], "hydrogen's_vibrations_in_r²SCAN": {"charge": "0", "harmonic_modes_of_its_H_with_all_other_atoms_held_per_cm": [425, 465, 1918], "their_zero_point_energy_eV": {"H": 0.174, "D": 0.123}}, "higher_forms_with_the_passivant": {"charge 0": {"HSE06": [{"eV_higher": 0.04, "net_spin_moment_mu_B": 0, "new_bonds_angstrom": {"Ge44–H291": 1.69, "Si47–B290": 2.07, "Ge60–B290": 2.1, "Si63–B290": 2.05, "B290–H291": 1.3}}], "r²SCAN": [{"eV_higher": 0.03, "net_spin_moment_mu_B": 0, "new_bonds_angstrom": {"Ge44–B290": 2.11, "Si47–B290": 2.07, "Ge60–B290": 2.1, "Si63–H291": 1.62, "B290–H291": 1.33}}, {"eV_higher": 0.31, "net_spin_moment_mu_B": 0, "new_bonds_angstrom": {"Si39–H291": 1.57, "Ge44–B290": 2.14, "Si47–B290": 2.02, "Si47–H291": 1.64, "Ge60–B290": 2.14, "Si63–B290": 2.07}, "broken_bonds_angstrom": {"Si39–Si47": 3.18}}]}, "charge −1": {"HSE06": [{"eV_higher": 0.08, "net_spin_moment_mu_B": 1, "new_bonds_angstrom": {"Ge44–H291": 1.91, "Si47–B290": 2.05, "Ge60–B290": 2.09, "Si63–B290": 2.03, "B290–H291": 1.25}}], "r²SCAN": [{"eV_higher": 0.04, "net_spin_moment_mu_B": 1, "new_bonds_angstrom": {"Ge44–B290": 2.1, "Si47–B290": 2.04, "Ge60–B290": 2.08, "Si63–H291": 1.77, "B290–H291": 1.28}}, {"eV_higher": 0.08, "net_spin_moment_mu_B": 1, "new_bonds_angstrom": {"Ge44–H291": 1.86, "Si47–B290": 2.06, "Ge60–B290": 2.09, "Si63–B290": 2.03, "B290–H291": 1.26}}, {"eV_higher": 0.18, "net_spin_moment_mu_B": 1, "new_bonds_angstrom": {"Si39–H291": 1.61, "Ge44–B290": 2.13, "Si47–B290": 2.04, "Si47–H291": 1.67, "Ge60–B290": 2.11, "Si63–B290": 2.06}, "broken_bonds_angstrom": {"Si39–Si47": 3.27}}, {"eV_higher": 0.56, "net_spin_moment_mu_B": 1, "new_bonds_angstrom": {"Ge44–B290": 2.11, "Si47–B290": 2.08, "Si47–H291": 1.59, "Ge60–B290": 2.1, "Si63–B290": 2.07}, "broken_bonds_angstrom": {"Si36–Si47": 2.76}}]}}, "run_times": ["r²SCAN relaxation in our DFT code, 41 runs (289 to 290 atoms): 190 to 1,139 s each on 16 vCPUs (AMD EPYC, Intel Xeon).", "search of the defect's forms with the learned potential PET-MAD, 6 runs (289 to 290 atoms): 274 to 768 s each on 16 vCPUs (AMD EPYC, Intel Xeon).", "r²SCAN single point with a search for lower states in our DFT code, 8 runs (289 to 290 atoms): 211 to 689 s each on 32 vCPUs (AMD EPYC, Intel Xeon).", "r²SCAN rough single points on the proposed forms in our DFT code, 15 runs (289 to 290 atoms): 66 to 334 s each on 16 vCPUs (AMD EPYC, AMD EPYC 9755, Intel Xeon, Intel Xeon 6975P-C).", "r²SCAN relaxation in our DFT code, 19 runs (289 to 290 atoms): 256 to 1,891 s each on 32 vCPUs (AMD EPYC, Intel Xeon).", "relaxations with a learned potential, and not DFT, 14 runs (289 to 290 atoms): 5 to 19 s each on one shared H100.", "HSE06 relaxation in our DFT code, 2 runs (289 atoms): 494 to 642 s each on 32 vCPUs (AMD EPYC, Intel Xeon).", "HSE06 single point with a search for lower states in our DFT code, 3 runs (289 to 290 atoms): 76 to 87 s each on one H200.", "HSE06 relaxation in our DFT code, 8 runs (289 to 290 atoms): 23 to 49 s each on one H100.", "HSE06 single point with a search for lower states in our DFT code, 5 runs (289 to 290 atoms): 73 to 87 s each on one H100.", "HISS single point with a search for lower states in our DFT code, 5 runs (289 to 290 atoms): 95 to 118 s each on one H100.", "TASK single point with a search for lower states in our DFT code, 4 runs (289 to 290 atoms): 22 to 26 s each on one H100.", "TASK single point with a search for lower states in our DFT code (289 atoms): 222 s on 32 vCPUs (AMD EPYC).", "r²SCAN displacements of hydrogen in our DFT code (290 atoms): 1,024 s on 16 vCPUs (Intel Xeon Platinum 8375C).", "HSE06 relaxation in our DFT code, 3 runs (290 atoms): 25 to 29 s each on one H200."]}